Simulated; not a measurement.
{"formula": "ZrPd", "space_group": "Cmcm", "property": "the formation energy and the cohesive energy", "method": {"name": "the RPA on formation and cohesion, starting from the crystal as relaxed in r²SCAN", "program": "VASP 6.6.1", "as_run": ["VASP calculated the energy by the RPA, with exact exchange, on r²SCAN's orbitals, for the structure that r²SCAN relaxed, and moved no atom."], "by_quantity": ["formation energy: RPA; from hcp Zr", "cohesive energy: RPA"], "in_general": "Exact exchange plus correlation in the random-phase approximation (RPA), on r²SCAN's orbitals, for the relaxed crystal, its elements and most free atoms, without vibrations. It takes metals and magnets. In our tests it missed 41 measured formation enthalpies by 0.05 eV per atom on average, and r²SCAN by 0.07. Twelve light insulators' cohesive energies were 0.1 to 0.4 eV per atom below the measurements in Goldzak et al. (2022). VASP gives the exchange and correlation energies. In a second check, our DFT code repeats them for the crystal and most elements, but no free atom. Our own scripts combine and extrapolate runs with several cutoffs, k-meshes, boxes and frozen cores.", "caveats": ["The error is judged from the changes with the k-mesh and from tests against a second program. The cohesive energy's error also has an allowance for the free atoms, which is largest, and partly a guess, for an open d shell. Both errors leave out the RPA's own error.", "The RPA's orbitals, r²SCAN's and not PBEsol's, were chosen here partly because they matched measured energies and volumes slightly better, in tests that may have included this crystal."]}, "notes": ["VASP calculated the energy by the RPA, with exact exchange, on r²SCAN's orbitals, for the structure that r²SCAN relaxed, and moved no atom.", "The error is judged from the changes with the k-mesh and from tests against a second program. The cohesive energy's error also has an allowance for the free atoms, which is largest, and partly a guess, for an open d shell. Both errors leave out the RPA's own error. Between two forms of one formula the elements cancel, which usually leaves an error of 0.01 to 0.025 eV per atom. The calculations went as far as 100 k-points for ZrPd, with reduced cutoffs on the finest mesh."], "values": {"formation_energy_by_the_RPA_in_eV_per_atom": "-0.68 (from hcp Zr)", "cohesive_energy_by_the_RPA_in_eV_per_atom": 5.43}, "structure": {"cell": {"a": 3.369, "b": 10.413, "c": 4.338}, "sites": [["Zr", "4c", 0, 0.1408, 0.25], ["Pd", "4c", 0, 0.4109, 0.25]], "relaxed_in": "r²SCAN", "starting_structure": "a calculated one from the Materials Project"}, "notes_on_the_results": {"notes": ["Formation energy by the RPA: −0.68 ± 0.03 eV per atom, from hcp Zr (space group P6_3/mmc) and fcc Pd (space group Fm-3m), whose energies were found beforehand. Solid Zr and Pd are as r²SCAN+rVV10 relaxed them.", "r²SCAN itself gives a formation energy of −0.680 eV per atom, from ω-Zr (space group P6/mmm, lower in r²SCAN than its usual form). From the RPA's forms of the elements, without the false moments that it gives metallic Pd, it would give about −0.69.", "Cohesive energy by the RPA: 5.43 ± 0.15 eV per atom, from free atoms, without zero-point motion. For comparison, it gives 5.9 ± 0.3 for hcp Zr and 3.57 for fcc Pd, in eV per atom.", "r²SCAN itself gives a cohesive energy of 5.58 eV per atom."], "on_the_method": {"uncertainty_of_the_calculation": {"formation energy": "0.03 eV per atom", "cohesive energy": "0.15 eV per atom"}}}, "run_times": {"this_calculation": ["Choice of k-meshes: 1 s on 4 vCPUs (Intel Xeon).", "VASP, r²SCAN ground state (4 atoms, 18×18×18 k-mesh): 9.7 min on 16 vCPUs (AMD EPYC).", "VASP, RPA@r²SCAN total energy with its ground state (4 atoms, 18 k-points, 460 eV cutoff, all bands, 307 eV response cutoff): 14 min on 32 vCPUs (AMD EPYC).", "VASP, RPA@r²SCAN total energy at reduced cutoffs with its ground state, 2 runs (4 atoms, 380 eV cutoff, bands to 196 eV, 134 eV response cutoff): 1.8 min (18 k-points) and 7.3 min (48 k-points) on 16 vCPUs.", "VASP, RPA@r²SCAN total energy at reduced cutoffs with its ground state (4 atoms, 100 k-points, 380 eV cutoff, bands to 196 eV, 134 eV response cutoff): 17 min on 32 vCPUs (AMD EPYC).", "Together these used 22 vCPU-hours."]}}